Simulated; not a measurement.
{"formula": "YCdInCl6", "space_group": "P-31c", "property": "band gap", "method": {"name": "HSE06, without phonons or spin–orbit coupling, but for the values that name the coupling", "program": "dft", "known_error": "In our tests on 31 oxides and halides of Zn, Cd, Ga, In, Ge, Sn or Sb, HSE06's gap was nearly always narrower than the measured one, by 0.55 eV on average."}, "values": {"band_gap_eV": 3.77, "gap_type": "direct", "valence_top_at": "Γ", "conduction_bottom_at": "Γ", "least_direct_gap_eV": 3.77, "band_gap_with_spin_orbit_eV": 3.76}, "structure": {"cell": {"a": 6.863, "c": 13.23}, "sites": [["Y", "2c", "1/3", "2/3", 0.25], ["Cd", "2d", "2/3", "1/3", 0.25], ["In", "2b", 0, 0, 0], ["Cl", "12i", -0.0012, 0.3739, 0.1354]], "relaxed_in": "r²SCAN+rVV10", "starting_structure": "a calculated one from the Alexandria database"}, "ground_state": {"method": "r²SCAN+rVV10", "program": "dft", "energy_above_hull_meV_per_atom": 37, "band_gap_eV": 3.12, "magnetic_order": "none"}, "notes_on_the_results": {"notes": ["The gap with spin–orbit coupling is HSE06's, less the 0.01 eV that the coupling takes from the gap in r²SCAN on this structure."]}, "run_times": {"this_property": ["HSE06 single point with band energies (18 atoms, 12 k-points, bands at 4 k-points): 39 s on 16 vCPUs (Intel Xeon).", "r²SCAN single point, 2 runs (18 atoms): 18 s (32 k-points) and 21 s (75 k-points) on 4 vCPUs (Intel Xeon).", "r²SCAN single point with band energies (18 atoms, 32 k-points, bands at 24 k-points): 9 s on 16 vCPUs (Intel Xeon).", "r²SCAN single point with band energies (18 atoms, 32 k-points, bands at 9 k-points): 20 s on 4 vCPUs (Intel Xeon).", "r²SCAN+SOC single point with band energies (18 atoms, 32 k-points, with a search for the band edges over many further k-points): 21 s on 16 vCPUs (Intel Xeon).", "Together these used 22 vCPU-minutes.", "Of these, the runs added for a study of the band edges with spin–orbit coupling (methods run: r²SCAN, r²SCAN+SOC) used 12 vCPU-minutes.", "A calculation may also rest on runs that weren't added for it."]}}